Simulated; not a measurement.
{"formula": "Ca3Rh2Si2", "space_group": "Pbcm", "property": "Bader charges", "method": {"name": "r²SCAN, with Bader's analysis of the density", "program": "our DFT code", "known_error": "In our tests on over 100 crystals, our DFT code's and VASP's mean charges of an element differed by 0.01 e in the median, and by about 0.3 e at most, in perchlorates, where our DFT code's match a calculation with all the electrons."}, "notes": ["Sites are numbered by element in the order of the structure's list, and are given only where an element's atoms differ by 0.05 e or more.", "A Bader charge is not an oxidation state: in a salt it's usually smaller, and in an alloy it also counts how the atoms share the space.", "Our own script averages the atoms' charges, and gives any maximum of the density on a bond between two like atoms of a non-metal or metalloid to those atoms.", "Electrons between the atoms, as in an electride, count as an atom's unless the density has a maximum there."], "values": {"mean_charges_e": {"Ca": 1.34, "Rh": -1.39, "Si": -0.63}, "charges_of_unlike_sites_e": {"Si1": -0.06, "Si2": -1.19}, "mean_basin_volumes_Å3": {"Ca": 14.3, "Rh": 26.4, "Si": 25.4}}, "structure": {"cell": {"a": 5.766, "b": 7.632, "c": 13.317}, "sites": [["Ca", "4d", 0.1362, 0.2274, 0.25], ["Ca", "8e", 0.3665, 0.6097, 0.6004], ["Rh", "8e", 0.1359, 0.5243, 0.0898], ["Si", "4c", 0.0859, 0.25, 0], ["Si", "4d", 0.3353, 0.5785, 0.25]], "relaxed_in": "r²SCAN", "starting_structure": "a calculated one from the Alexandria database"}, "ground_state": {"method": "r²SCAN", "program": "our DFT code", "energy_above_hull_meV_per_atom": 0, "magnetic_order": "none"}, "run_times": {"this_property": ["Our DFT code, r²SCAN single point with Bader charges (28 atoms, 168 k-points): 36 s on 16 vCPUs (Intel Xeon)."]}}